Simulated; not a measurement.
{"formula": "Pt3Cu5", "space_group": "Cmmm", "property": "optical response and colour of a metal", "method": {"name": "r²SCAN", "program": "dft", "known_error": "In our tests on 21 metals, its reflectance near 633 nm missed the measured one by 4 percentage points in the median, but by 19 to 28 in copper, TiN and AuAl₂, and in an earlier test by 38 in VN."}, "notes": ["The spectrum is that of independent particles, without local fields or spin–orbit coupling. The free electrons' damping isn't calculated, but taken as 0.1 eV. The transitions between bands are smeared by 0.1 eV, and their lifetimes, which would smooth peaks and dips, are left out.", "A reflectance is a flat surface's at normal incidence, and the colour is that of its mirror reflection in daylight. They and ε are means over polarisations. The film is free-standing and has that mean ε, and the sunlight is AM1.5G. The sphere is far smaller than the wavelength, and a value for a range is a mean over photon energy.", "r²SCAN puts the filled d bands of Cu too high, so any transitions from them begin too low, in a true metal by some tenths of an eV.", "The lowest plasmon is taken as the first energy at which ε₁ rises through zero with an ε₂ under 2, or under 5 if that zero is sharp."], "structure": {"cell": {"a": 7.248, "b": 7.577, "c": 3.795}, "sites": [["Pt", "2a", 0, 0, 0], ["Pt", "4j", 0, 0.2601, 0.5], ["Cu", "2b", 0.5, 0, 0], ["Cu", "4e", 0.25, 0.25, 0], ["Cu", "4h", 0.2494, 0, 0.5]], "relaxed_in": "r²SCAN", "starting_structure": "a calculated one from the Alexandria database"}, "values": {"unscreened_plasma_energy_of_free_electrons_eV": 5.99, "least_unscreened_plasma_energy_over_polarisations_eV": 5.7, "polarisation_of_plasmon_and_onset": "along c", "lowest_plasmon_eV": null, "interband_onset_eV": null, "reflectance_percent": {"450 nm": 56, "550 nm": 63, "633 nm": 63, "650 nm": 63}, "permittivity_at_633_nm": {"ε1": -8.3, "ε2": 20}, "interband_ε2": {"0.5 eV": 68, "0.75 eV": 37, "1 eV": 31, "1.25 eV": 27, "1.5 eV": 24, "2 eV": 20, "3 eV": 12, "5 eV": 5.1}, "plasmonic_quality_−ε1/ε2_at_633_nm": 0.41, "colour_CIELAB": {"L*": 83, "a*": -1, "b*": 5, "C*": 5}, "sunlight_absorbed_by_an_opaque_piece_percent": 32, "daylight_through_a_10_nm_film_percent": 24, "width_of_hyperbolic_range_eV": 0.0, "absorption_of_a_small_sphere_in_water_um2_per_um3": {"400 to 700 nm": 17, "700 to 1350 nm": 4.4}, "mean_interband_ε2_from_800_to_2500_nm": 34}, "ground_state": {"method": "r²SCAN", "program": "dft", "energy_above_hull_meV_per_atom": 18, "magnetic_order": "none"}, "notes_on_the_results": {"notes": ["The free electrons' plasma energy is 5.99 eV (5.7 along a, 5.7 along b and 6.5 along c). The plasmon is given for light polarised along c, where the crystal conducts best. That polarisation's ε₁ first rises through zero at 5.34 eV, but with an ε₂ of 5.1 that is too damped to count as a plasmon. That polarisation has no plasmon up to 24 eV.", "For light polarised along c, the ε₂ of the transitions between bands is already over 1 at 0.3 eV, the lowest energy that is looked at, so no onset is given.", "At 633 nm, depending on the polarisation, it reflects 66% along a, 62% along b and 61% along c, a contrast of 4 points by the unrounded values.", "The absorption of a small sphere of it in water has no strong, clear peak between 0.5 and 5 eV, but rises to 83 μm² per μm³ by 5 eV. The sphere's plasmon needs ε₁ near −3.5 and a small ε₂.", "From 6.90 eV to 7.79 eV, ε₁ is negative for one polarisation and positive for another, and that is the widest of several such stretches. But to count as hyperbolic it has to be larger in size than ε₂ in both, and no such range is 0.05 eV wide. Within that stretch it comes nearest at 7.11 eV, where ε is −0.01 + 4.0i along a, −0.12 + 3.9i along b and 0.12 + 4.0i along c."]}, "run_times": {"this_property": ["r²SCAN single point with independent-particle optics (8 atoms, 600 k-points, 49 empty bands): 79 min on 4 vCPUs (AMD EPYC)."]}}